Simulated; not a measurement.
{"formula": "ZrFeRhGa", "space_group": "F-43m", "property": "band gap", "method": {"name": "HSE06, without phonons or spin–orbit coupling", "program": "dft", "known_error": "In our tests HSE06 closed several narrow gaps, of up to 0.3 eV, and an optical one of 0.75 eV. A zero can also be false where the real crystal has a lower symmetry."}, "notes": ["The remaining notes are on the crystal's structure and ground state.", "r²SCAN puts the magnetic metals Cr, Fe and Co too low in energy beside many of their compounds, so one that has been made can seem unstable, most of all where that element is among its competing phases.", "r²SCAN can give a metal moments that are too large, or that the real one lacks, and can choose the wrong order."], "caution": "The crystal's structure or ground state is in some doubt; see the notes after the results.", "values": {"band_gap_eV": 0.0}, "structure": {"cell": {"a": 6.232}, "sites": [["Zr", "4a", 0, 0, 0], ["Fe", "4c", 0.25, 0.25, 0.25], ["Rh", "4d", 0.75, 0.75, 0.75], ["Ga", "4b", 0.5, 0.5, 0.5]], "relaxed_in": "r²SCAN", "starting_structure": "a calculated one from the Open Quantum Materials Database"}, "ground_state": {"method": "r²SCAN", "program": "dft", "energy_above_hull_meV_per_atom": 162, "band_gap_eV": 0.0, "magnetic_order": "antiferromagnetic"}, "notes_on_the_results": {"notes": ["The bands touch, cross or nearly do, so any gap is under 0.05 eV.", "The band edges aren't followed once the gap has closed, so how far the bands overlap or have crossed is unknown.", "HSE06's result is from a start with a U on the d or f orbitals (but none in the result), which ends 104 meV per atom below the usual start, with no atom moved.", "The remaining notes are on the crystal's structure and ground state.", "In its magnetic order, a distortion strains the crystal by up to 1.3%, which is averaged out in the structure that is given."]}, "run_times": {"this_property": ["HSE06 single point with band energies, 2 runs (8 atoms, 108 k-points, bands at 8 k-points, spin-polarised): 4.3 to 7.0 min each on 16 vCPUs (AMD EPYC).", "HSE06 single point (8 atoms, 108 k-points, spin-polarised): 75 s on 16 vCPUs (AMD EPYC).", "Together these used 3.3 vCPU-hours."]}}